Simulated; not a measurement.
{"formula": "Y4Se2S", "space_group": "R-3m", "property": "magnetic moments under pressure", "method": {"name": "r²SCAN+rVV10, from cells of slightly less and more volume with the shape and atoms relaxed, at 0 K", "program": "dft", "known_error": "In our tests of r²SCAN on three strongly magnetic metals, the net moment's fall with pressure was within 12% of the measured one in two of them, but three times too small in YFe₂, and in 29 crystals whose d ln m/d ln V was 1 or more, another meta-GGA found no magnetic order in half, and typically differed by a factor of two in the rest."}, "notes": ["The remaining notes are on the crystal's structure and ground state.", "r²SCAN+rVV10 can give a metal moments that are too large, or that the real one lacks, and can choose the wrong order."], "caution": "The crystal's structure or ground state is in some doubt; see the notes after the results.", "values": {"log_moment_slope_with_log_volume": -1.15, "hydrostatic_bulk_modulus_GPa": 75.0}, "structure": {"cell": {"a": 3.899, "c": 39.4}, "sites": [["Y", "6c", 0, 0, 0.1314], ["Y", "6c", 0, 0, 0.2938], ["Se", "6c", 0, 0, 0.418], ["S", "3a", 0, 0, 0]], "relaxed_in": "r²SCAN+rVV10", "starting_structure": "a calculated one from the Alexandria database"}, "ground_state": {"method": "r²SCAN+rVV10", "program": "dft", "energy_above_hull_meV_per_atom": 7, "magnetic_order": "ferromagnetic", "kind_of_order_is_decided_in_this_method": false}, "notes_on_the_results": {"notes": ["With 2% less and more volume (steps of 0.02 in ln V), and the shape and atoms relaxed, in the same magnetic order, the pressure changes by +1.56 and −1.44 GPa, which is a bulk modulus of 75.0 GPa. Each 1% of volume changes a by 0.36% and c by 0.28%.", "The integral of the spin density's size, which is 0.19 μB per atom, changes by +2.62% when squeezed and by −1.97% when stretched, so d ln m/d ln V is −1.15. The net moment changes by +0.032 and −0.019 μB per formula unit.", "The remaining notes are on the crystal's structure and ground state.", "The magnetic order is undecided, since the lowest states are too close to rank with confidence."]}, "run_times": {"this_property": ["r²SCAN+rVV10 relaxation in a fixed cell, 5 runs (7 atoms, 675 k-points, spin-polarised): from 14 s (3 steps) to 29 s (4 steps) on 16 vCPUs, summing to 99 s."]}}